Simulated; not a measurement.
{"formula": "ScNiPtGa", "space_group": "P-3m1", "property": "optical response and colour of a metal", "method": {"name": "r²SCAN", "program": "dft", "known_error": "In our tests on 21 metals, its reflectance near 633 nm missed the measured one by 4 percentage points in the median, but by 19 to 28 in copper, TiN and AuAl₂, and in an earlier test by 38 in VN."}, "notes": ["The spectrum is that of independent particles, without local fields or spin–orbit coupling. The free electrons' damping isn't calculated, but taken as 0.1 eV. The transitions between bands are smeared by 0.1 eV, and their lifetimes, which would smooth peaks and dips, are left out.", "A reflectance is a flat surface's at normal incidence, and the colour is that of its mirror reflection in daylight. They and ε are means over polarisations. The film is free-standing and has that mean ε, and the sunlight is AM1.5G. The sphere is far smaller than the wavelength, and a value for a range is a mean over photon energy.", "The lowest plasmon is taken as the first energy at which ε₁ rises through zero with an ε₂ under 2, or under 5 if that zero is sharp. The strongest peak of energy loss can lie far higher. Over 8 eV ε₁ often grazes zero, so the plasmon can be many eV wide, and another zero could have counted. Its energy hasn't been tested against measurement."], "values": {"unscreened_plasma_energy_of_free_electrons_eV": 4.44, "least_unscreened_plasma_energy_over_polarisations_eV": 3.36, "polarisation_of_plasmon_and_onset": "across c", "lowest_plasmon_eV": 13.84, "interband_onset_eV": null, "reflectance_percent": {"450 nm": 45, "550 nm": 50, "633 nm": 57, "650 nm": 57}, "permittivity_at_633_nm": {"ε1": -4.5, "ε2": 18}, "interband_ε2": {"0.5 eV": 73, "0.75 eV": 45, "1 eV": 26, "1.25 eV": 22, "1.5 eV": 20, "2 eV": 16, "3 eV": 13, "5 eV": 7.1}, "plasmonic_quality_−ε1/ε2_at_633_nm": 0.25, "colour_CIELAB": {"L*": 76, "a*": 4, "b*": 6, "C*": 8}, "sunlight_absorbed_by_an_opaque_piece_percent": 42, "daylight_through_a_10_nm_film_percent": 32, "width_of_hyperbolic_range_eV": 0.0, "absorption_of_a_small_sphere_in_water_um2_per_um3": {"400 to 700 nm": 17, "700 to 1350 nm": 5.8}, "mean_interband_ε2_from_800_to_2500_nm": 34}, "structure": {"cell": {"a": 4.159, "c": 8.396}, "sites": [["Sc", "2d", "1/3", "2/3", 0.2367], ["Ni", "2d", "1/3", "2/3", 0.9268], ["Pt", "2d", "1/3", "2/3", 0.6043], ["Ga", "1a", 0, 0, 0], ["Ga", "1b", 0, 0, 0.5]], "relaxed_in": "r²SCAN", "starting_structure": "a calculated one from the Open Quantum Materials Database"}, "ground_state": {"method": "r²SCAN", "program": "dft", "energy_above_hull_meV_per_atom": 47, "magnetic_order": "none"}, "notes_on_the_results": {"notes": ["The free electrons' plasma energy is 4.44 eV (4.9 across c and 3.4 along c). The plasmon is given for light polarised across c, where the crystal conducts best. That polarisation's ε₁ first rises through zero at 2.55 eV, but with an ε₂ of 11 that is too damped to count as a plasmon. The lowest zero that is sharp, or has little loss, is the plasmon at 13.84 eV.", "Up to 8 eV, the mean ε₂ of the transitions between bands has a local peak of 15 at 3.8 eV. For light polarised across c, the ε₂ of the transitions between bands is already over 1 at 0.3 eV, the lowest energy that is looked at, so no onset is given. A clear window, in which it stays under 1 just above the plasmon, is looked for only where the plasmon lies under 5 eV.", "At 633 nm, by axis, ε is −7.3 + 18i across c and 1.0 + 16i along c. Depending on the polarisation, it reflects 61% across c and 49% along c, a contrast of 12 points.", "The absorption of a small sphere of it in water has no strong, clear peak between 0.5 and 5 eV, but rises to 62 μm² per μm³ by 5 eV. The sphere's plasmon needs ε₁ near −3.5 and a small ε₂.", "From 1.14 eV to 2.55 eV, ε₁ is negative for one polarisation and positive for another, and that is the widest of several such stretches. But to count as hyperbolic it has to be larger in size than ε₂ in both, and no such range is 0.05 eV wide. Within that stretch it comes nearest at 1.42 eV, where ε is −11 + 22i across c and 7.8 + 17i along c."]}, "run_times": {"this_property": ["r²SCAN single point with independent-particle optics (8 atoms, 576 k-points, 131 bands, k·p interpolation between the k-points): 53 s on 4 vCPUs (AMD EPYC)."]}}